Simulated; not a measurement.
{"material": "HfS₂ on MgAl₂Se₄", "family": "stacked monolayers of unlike semiconductors", "design": {"first": "MgAl2Se4", "second": "HfS2"}, "what": "The band offsets of one monolayer on another. The barrier for an electron is the second sheet's conduction edge less the first's, and for a hole the first's valence edge less the second's. Where a sheet's two faces are of different elements, the one named last faces the other sheet. A polar sheet's free structure may be given either way up. No sheet's stability was tested. Structures are Cartesian, in Å.", "method": "Each free sheet is relaxed in r²SCAN+rVV10 within its structure type, after a rough relaxation in PBEsol. Its band edges against the vacuum are HSE06's, with r²SCAN's shift by spin–orbit coupling. A slightly strained common cell, relaxed in r²SCAN+rVV10, adds the dipole that joining makes. It stands for a twisted or incommensurate stack, on which the spacing and binding depend. The sheets' mixing of states and screening of each other are left out, as are excitons, and an alloy is one ordered cell. All is in VASP, without spin polarisation.", "check_against_measurements": {"summary": "No barrier for electrons was scored against a measurement in this family. Five between dichalcogenides of Mo, W or Pt were missed by 0.07 eV on average (Baranowski 2017, Li 2021, Catanzaro 2023, Zhao 2024, Zhang 2025). The one that was found for another sheet, from MoS₂ into BN, is converted from two measurements for holes that disagree (Xing 2020, Huberich 2026), and the calculation is 1.3 eV under their mean. The barrier for holes failed its check, mostly through doubtful measurements that it missed by up to 2.8 eV, as from WSe₂ into SnS₂ (Zribi 2019). It was 0.4 to 0.5 eV too small into BN from three dichalcogenides (Ulstrup 2019, Sushko 2020, Magorrian 2022), and 0.4 too large from MoSe₂ into PbI₂ (Xiao 2020). From WS₂ into GaS it is 0.97 eV, against 0.58 for stoichiometric GaS and 0.92 for a sulphur-poor film (Lu 2021). The least change below is a guess from those misses. No binding energy was checked.", "properties": {"barrier for electrons": {"bar": "unchecked", "least_change_taken_as_resolved": "0.6 eV"}}, "failed": {"barrier for holes": "an error in a change of 1.12 eV, against a bar of 0.35 and 1.07 for predicting no change, mostly through three doubtful measurements among nine"}}, "first": {"name": "MgAl2Se4", "formula": "MgAl2Se4", "structure_type": "octahedra between two planes of tetrahedra", "edges_against_the_facing_vacuum_eV": {"r2SCAN": {"valence": -5.153, "conduction": -3.225}, "HSE06": {"valence": -5.462, "conduction": -3.23}, "HSE06_with_spin_orbit_shift": {"valence": -5.329, "conduction": -3.228}}, "edges_in_this_cell's_zone": ["Γ", "Γ"], "gap_eV": 2.101, "least_direct_gap_eV": 2.101, "vacuum_rise_from_far_to_facing_side_eV": 0.0, "before_relaxing": {"symbols": ["Mg", "Se", "Se", "Al", "Al", "Se", "Se"], "cell": [[3.92225, 0.0, 0.0], [-1.961125, 3.396768, 0.0], [0.0, 0.0, 23.64387]], "positions": [[0.0, 0.0, 11.821935], [1.961125, 1.132256, 13.259772], [-0.0, 2.264512, 10.384098], [1.961125, 1.132256, 15.570261], [-0.0, 2.264512, 8.073609], [0.0, 0.0, 16.64387], [0.0, 0.0, 7.0]]}, "relaxed": {"symbols": ["Mg", "Se", "Se", "Al", "Al", "Se", "Se"], "cell": [[3.870182, 0.0, 0.0], [-1.935091, 3.351676, 0.0], [0.0, 0.0, 23.573022]], "positions": [[0.0, 0.0, 11.786511], [1.935091, 1.117225, 13.23052], [0.0, 2.234451, 10.342501], [1.935091, 1.117225, 15.516418], [0.0, 2.234451, 8.056604], [0.0, 0.0, 16.573022], [0.0, 0.0, 7.0]]}}, "second": {"name": "HfS2", "formula": "HfS2", "structure_type": "octahedra, like CdI₂", "edges_against_the_facing_vacuum_eV": {"r2SCAN": {"valence": -6.692, "conduction": -5.065}, "HSE06": {"valence": -6.999, "conduction": -4.911}, "HSE06_with_spin_orbit_shift": {"valence": -6.925, "conduction": -4.918}}, "edges_in_this_cell's_zone": ["Γ", "M"], "gap_eV": 2.007, "least_direct_gap_eV": 2.883, "vacuum_rise_from_far_to_facing_side_eV": 0.0, "before_relaxing": {"symbols": ["S", "Hf", "S"], "cell": [[3.6465, 0.0, 0.0], [-1.82325, 3.157962, 0.0], [0.0, 0.0, 16.877623]], "positions": [[-0.0, 2.105308, 7.0], [0.0, 0.0, 8.438812], [1.82325, 1.052654, 9.877623]]}, "relaxed": {"symbols": ["S", "Hf", "S"], "cell": [[3.628752, 0.0, 0.0], [-1.814376, 3.142591, 0.0], [0.0, 0.0, 16.875097]], "positions": [[-0.0, 2.095061, 7.0], [-0.0, 0.0, 8.437548], [1.814376, 1.04753, 9.875097]]}}, "alignment": "type II, with electrons in HfS₂ and holes in MgAl₂Se₄, 0.50 eV apart", "barriers_from_first_into_second_eV": {"electron": -1.601, "hole": 1.507}, "stack": {"principal_strains": [[-0.012, -0.012], [0.0124, 0.0124]], "spacing_A": 3.476, "rigid_binding_meV_per_A2": 12.6, "rise_of_second_sheet_by_the_dipole_eV": 0.089, "before_relaxing": {"symbols": ["Mg", "Se", "Se", "Al", "Al", "Se", "Se", "Mg", "Se", "Se", "Al", "Al", "Se", "Se", "Mg", "Se", "Se", "Al", "Al", "Se", "Se", "Mg", "Se", "Se", "Al", "Al", "Se", "Se", "Mg", "Se", "Se", "Al", "Al", "Se", "Se", "Mg", "Se", "Se", "Al", "Al", "Se", "Se", "Mg", "Se", "Se", "Al", "Al", "Se", "Se", "Mg", "Se", "Se", "Al", "Al", "Se", "Se", "Mg", "Se", "Se", "Al", "Al", "Se", "Se", "Mg", "Se", "Se", "Al", "Al", "Se", "Se", "Mg", "Se", "Se", "Al", "Al", "Se", "Se", "Mg", "Se", "Se", "Al", "Al", "Se", "Se", "S", "Hf", "S", "S", "Hf", "S", "S", "Hf", "S", "S", "Hf", "S", "S", "Hf", "S", "S", "Hf", "S", "S", "Hf", "S", "S", "Hf", "S", "S", "Hf", "S", "S", "Hf", "S", "S", "Hf", "S", "S", "Hf", "S", "S", "Hf", "S"], "cell": [[13.246162, 0.0, 0.0], [-6.623082, 11.471513, 0.0], [0.0, 0.0, 29.787119]], "positions": [[-3.311541, 9.559594, 11.786511], [-2.207695, 7.647675, 13.23052], [-1.103847, 9.559594, 10.342501], [-2.207695, 7.647675, 15.516418], [-1.103847, 9.559594, 8.056604], [-3.311541, 9.559594, 16.573022], [-3.311541, 9.559594, 7.0], [-3.311541, 5.735756, 11.786511], [-2.207694, 3.823838, 13.23052], [-1.103847, 5.735756, 10.342501], [-2.207694, 3.823838, 15.516418], [-1.103847, 5.735756, 8.056604], [-3.311541, 5.735756, 16.573022], [-3.311541, 5.735756, 7.0], [-0.0, 7.647675, 11.786511], [1.103846, 5.735756, 13.23052], [2.207694, 7.647675, 10.342501], [1.103846, 5.735756, 15.516418], [2.207694, 7.647675, 8.056604], [-0.0, 7.647675, 16.573022], [-0.0, 7.647675, 7.0], [3.31154, 9.559594, 11.786511], [4.415387, 7.647675, 13.23052], [5.519234, 9.559594, 10.342501], [4.415387, 7.647675, 15.516418], [5.519234, 9.559594, 8.056604], [3.31154, 9.559594, 16.573022], [3.31154, 9.559594, 7.0], [-0.0, 3.823838, 11.786511], [1.103846, 1.911919, 13.23052], [2.207694, 3.823838, 10.342501], [1.103846, 1.911919, 15.516418], [2.207694, 3.823838, 8.056604], [-0.0, 3.823838, 16.573022], [-0.0, 3.823838, 7.0], [3.31154, 5.735756, 11.786511], [4.415387, 3.823838, 13.23052], [5.519234, 5.735756, 10.342501], [4.415387, 3.823838, 15.516418], [5.519234, 5.735756, 8.056604], [3.31154, 5.735756, 16.573022], [3.31154, 5.735756, 7.0], [6.623081, 7.647675, 11.786511], [7.726927, 5.735756, 13.23052], [-4.415388, 7.647675, 10.342501], [7.726927, 5.735756, 15.516418], [-4.415388, 7.647675, 8.056604], [6.623081, 7.647675, 16.573022], [6.623081, 7.647675, 7.0], [0.0, 0.0, 11.786511], [-5.519235, 9.559594, 13.23052], [2.207694, 0.0, 10.342501], [-5.519235, 9.559594, 15.516418], [2.207694, 0.0, 8.056604], [0.0, 0.0, 16.573022], [0.0, 0.0, 7.0], [3.31154, 1.911919, 11.786511], [4.415387, 0.0, 13.23052], [5.519234, 1.911919, 10.342501], [4.415387, 0.0, 15.516418], [5.519234, 1.911919, 8.056604], [3.31154, 1.911919, 16.573022], [3.31154, 1.911919, 7.0], [6.623081, 3.823838, 11.786511], [7.726927, 1.911919, 13.23052], [8.830775, 3.823838, 10.342501], [7.726927, 1.911919, 15.516418], [8.830775, 3.823838, 8.056604], [6.623081, 3.823838, 16.573022], [6.623081, 3.823838, 7.0], [6.623081, 0.0, 11.786511], [1.103846, 9.559594, 13.23052], [8.830775, 0.0, 10.342501], [1.103846, 9.559594, 15.516418], [8.830775, 0.0, 8.056604], [6.623081, 0.0, 16.573022], [6.623081, 0.0, 7.0], [9.934621, 1.911919, 11.786511], [11.038468, 0.0, 13.23052], [-1.103847, 1.911919, 10.342501], [11.038468, 0.0, 15.516418], [-1.103847, 1.911919, 8.056604], [9.934621, 1.911919, 16.573022], [9.934621, 1.911919, 7.0], [9.48042, 1.346565, 22.787119], [11.008823, 2.817272, 21.349571], [8.970952, 3.405555, 19.912022], [6.933081, 3.993837, 22.787119], [8.461484, 5.464544, 21.349571], [6.423613, 6.052827, 19.912022], [5.914145, 0.464141, 22.787119], [7.442549, 1.934848, 21.349571], [5.404678, 2.523131, 19.912022], [4.385742, 6.64111, 22.787119], [5.914145, 8.111817, 21.349571], [3.876274, 8.7001, 19.912022], [3.366806, 3.111413, 22.787119], [4.89521, 4.58212, 21.349571], [2.857339, 5.170403, 19.912022], [-4.275211, 11.05323, 22.787119], [3.876274, 1.052424, 21.349571], [1.838403, 1.640707, 19.912022], [1.838402, 9.288382, 22.787119], [3.366806, 10.759089, 21.349571], [1.328935, 11.347372, 19.912022], [0.819467, 5.758685, 22.787119], [2.347871, 7.229393, 21.349571], [0.31, 7.817675, 19.912022], [-0.199468, 2.228989, 22.787119], [1.328935, 3.699696, 21.349571], [-0.708936, 4.287979, 19.912022], [5.404677, 10.170806, 22.787119], [0.31, 0.17, 21.349571], [11.518291, 0.758283, 19.912022], [-1.727872, 8.405958, 22.787119], [-0.199468, 9.876665, 21.349571], [-2.237339, 10.464948, 19.912022], [10.499355, 4.876261, 22.787119], [-1.218404, 6.346968, 21.349571], [-3.256275, 6.935251, 19.912022], [7.952016, 7.523534, 22.787119], [-3.765743, 8.994241, 21.349571], [7.442548, 9.582524, 19.912022]]}, "relaxed": {"symbols": ["Mg", "Se", "Se", "Al", "Al", "Se", "Se", "Mg", "Se", "Se", "Al", "Al", "Se", "Se", "Mg", "Se", "Se", "Al", "Al", "Se", "Se", "Mg", "Se", "Se", "Al", "Al", "Se", "Se", "Mg", "Se", "Se", "Al", "Al", "Se", "Se", "Mg", "Se", "Se", "Al", "Al", "Se", "Se", "Mg", "Se", "Se", "Al", "Al", "Se", "Se", "Mg", "Se", "Se", "Al", "Al", "Se", "Se", "Mg", "Se", "Se", "Al", "Al", "Se", "Se", "Mg", "Se", "Se", "Al", "Al", "Se", "Se", "Mg", "Se", "Se", "Al", "Al", "Se", "Se", "Mg", "Se", "Se", "Al", "Al", "Se", "Se", "S", "Hf", "S", "S", "Hf", "S", "S", "Hf", "S", "S", "Hf", "S", "S", "Hf", "S", "S", "Hf", "S", "S", "Hf", "S", "S", "Hf", "S", "S", "Hf", "S", "S", "Hf", "S", "S", "Hf", "S", "S", "Hf", "S", "S", "Hf", "S"], "cell": [[13.246162, 0.0, 0.0], [-6.623082, 11.471513, 0.0], [0.0, 0.0, 29.913539]], "positions": [[-3.311822, 9.55932, 11.806597], [-2.208758, 7.646567, 13.250189], [-1.104331, 9.558791, 10.354569], [-2.210817, 7.646832, 15.528123], [-1.103941, 9.55946, 8.075185], [-3.31442, 9.556919, 16.603982], [-3.311517, 9.559573, 7.0], [9.934708, 5.735931, 11.798267], [-2.208046, 3.824394, 13.250919], [-1.102889, 5.735691, 10.354561], [-2.208836, 3.822807, 15.52936], [-1.103713, 5.735761, 8.075146], [9.935606, 5.73052, 16.602429], [9.934631, 5.735728, 7.002842], [-0.000327, 7.647423, 11.8064], [1.105302, 5.735598, 13.249371], [2.207186, 7.648525, 10.35456], [1.104936, 5.734752, 15.526676], [2.207652, 7.647799, 8.075159], [-0.002896, 7.645806, 16.591029], [2.1e-05, 7.647663, 7.000072], [3.311692, 9.559312, 11.806503], [4.415101, 7.647383, 13.250315], [5.518781, 9.558832, 10.354409], [4.416723, 7.648987, 15.528386], [5.519195, 9.559507, 8.075165], [3.308137, 9.563446, 16.599693], [3.311517, 9.5596, 7.000046], [5.5e-05, 3.823411, 11.806497], [1.103631, 1.910482, 13.250574], [2.207306, 3.823024, 10.354566], [1.104905, 1.9096, 15.529138], [2.207648, 3.82368, 8.075187], [0.004841, 3.821015, 16.597086], [2.4e-05, 3.823862, 7.000068], [3.311626, 5.735925, 11.798249], [4.414951, 3.824893, 13.251089], [5.5202, 5.735741, 10.354594], [4.417186, 3.823084, 15.529645], [5.519351, 5.735774, 8.075144], [3.314725, 5.740544, 16.594272], [3.31154, 5.735758, 7.002847], [6.62286, 7.647648, 11.806691], [7.728132, 5.735958, 13.251541], [8.830252, 7.648453, 10.354456], [7.7266, 5.735249, 15.530568], [8.830699, 7.647818, 8.075139], [6.623447, 7.650079, 16.605736], [6.623079, 7.647651, 7.000039], [0.000128, 0.000144, 11.798335], [7.726161, 9.56078, 13.2507], [2.20868, -4.8e-05, 10.35434], [7.726059, 9.560239, 15.529724], [2.207823, -2.6e-05, 8.07511], [0.000938, 5.2e-05, 16.607219], [1.2e-05, 1.2e-05, 7.002772], [3.31114, 1.911531, 11.806579], [4.416107, -0.000241, 13.25099], [5.518752, 1.912731, 10.354636], [4.415447, -0.000101, 15.529833], [5.519167, 1.911995, 8.075155], [3.314048, 1.913176, 16.60504], [3.311589, 1.911932, 7.000032], [6.622925, 3.82354, 11.80651], [7.726315, 1.910921, 13.252115], [8.830313, 3.823007, 10.354725], [7.726624, 1.912142, 15.531465], [8.830712, 3.823744, 8.075198], [6.624603, 3.825461, 16.608807], [6.623091, 3.823826, 7.000092], [6.62315, 0.000126, 11.798252], [1.102927, 9.560806, 13.250133], [8.831723, 4e-06, 10.354597], [1.103218, 9.562327, 15.52805], [8.830939, -3e-06, 8.075133], [6.618181, 0.000355, 16.60459], [6.623093, -0.0, 7.002854], [9.934587, 1.911566, 11.806524], [11.039996, 4.4e-05, 13.250997], [-1.104314, 1.912757, 10.354465], [11.039575, 0.001553, 15.529831], [-1.103847, 1.912007, 8.075126], [9.934506, 1.91002, 16.607575], [9.934621, 1.911935, 7.00008], [9.481944, 1.349855, 22.91148], [11.008249, 2.817271, 21.493698], [8.969067, 3.40606, 20.070881], [6.932501, 3.992173, 22.911666], [8.461412, 5.463644, 21.493468], [6.422933, 6.050379, 20.074588], [5.913464, 0.464126, 22.911572], [7.442444, 1.935109, 21.492981], [5.404664, 2.522132, 20.072943], [4.385821, 6.639309, 22.91243], [5.914253, 8.111255, 21.494778], [3.878614, 8.69726, 20.081584], [3.368054, 3.109097, 22.912148], [4.895794, 4.581857, 21.495064], [2.854795, 5.166729, 20.087159], [-4.274525, 11.05392, 22.910737], [3.876636, 1.052725, 21.49334], [1.834061, 1.640754, 20.076021], [1.841294, 9.290494, 22.912899], [3.366792, 10.759505, 21.495183], [1.333441, 11.347368, 20.077863], [0.816622, 5.7591, 22.913539], [2.348071, 7.229355, 21.49803], [0.312455, 7.818956, 20.092067], [-0.20027, 2.228183, 22.911653], [1.32886, 3.699564, 21.496919], [-0.711769, 4.292362, 20.084379], [5.406418, 10.171527, 22.911218], [0.309612, 0.170001, 21.494259], [11.516903, 0.757806, 20.073735], [-1.727845, 8.407762, 22.912473], [-0.199167, 9.877206, 21.496311], [-2.233254, 10.466428, 20.075848], [-2.749912, 4.875848, 22.911921], [-1.218979, 6.347087, 21.497541], [-3.256461, 6.94057, 20.079427], [7.952214, 7.521279, 22.911333], [-3.765339, 8.994489, 21.494975], [7.442518, 9.582263, 20.07276]]}}, "run_times": ["r²SCAN+rVV10 relaxation of a free sheet in VASP, on 8×8 k-points (7 atoms): 272 s on 16 vCPUs (AMD EPYC).", "r²SCAN and HSE06 bands of a free sheet in VASP, on 12×12 k-points (7 atoms): 394 s on 16 vCPUs (AMD EPYC).", "r²SCAN bands of a free sheet with spin–orbit coupling in VASP, on 24×24 k-points (7 atoms): 183 s on 16 vCPUs (AMD EPYC).", "r²SCAN+rVV10 relaxation of a free sheet in VASP, on 9×9 k-points (3 atoms): 265 s on 16 vCPUs (Intel Xeon).", "r²SCAN and HSE06 bands of a free sheet in VASP, on 18×18 k-points (3 atoms): 206 s on 16 vCPUs (Intel Xeon).", "r²SCAN bands of a free sheet with spin–orbit coupling in VASP, on 36×36 k-points (3 atoms): 525 s on 16 vCPUs (AMD EPYC).", "r²SCAN+rVV10 search for the stack's spacing in VASP, on 2×2 k-points (123 atoms): 5,681 s on 60 vCPUs (AMD EPYC).", "r²SCAN+rVV10 relaxation of the stack in VASP, on 2×2 k-points (123 atoms): 10,502 s on 60 vCPUs (AMD EPYC).", "r²SCAN+rVV10 energy and dipole of the stack in VASP, on 2×2 k-points (123 atoms): 2,875 s on 60 vCPUs (Intel Xeon).", "r²SCAN+rVV10 energy and dipole of the stack's lower sheet in VASP, on 2×2 k-points (84 atoms): 1,070 s on 60 vCPUs (Intel Xeon).", "r²SCAN+rVV10 energy and dipole of the stack's upper sheet in VASP, on 2×2 k-points (39 atoms): 839 s on 60 vCPUs (Intel Xeon)."]}